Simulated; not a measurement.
{"formula": "Sc4C2S", "space_group": "Cmcm", "property": "orbital make-up of the electronic states", "method": {"name": "r²SCAN, with Löwdin's projections of the states", "program": "our DFT code", "known_error": "In our tests on 61 crystals, our DFT code and VASP agreed within 0.05 eV on a centre and 1 point on a share nine times in ten, but another choice of orbitals often changes a share by 10 to 60% of itself, and typically moves a centre by 0.1 eV, or by 0.3 for an early metal's d and 0.7 for a metal's p."}, "notes": ["Our DFT code projects the states on free atoms' orbitals, made orthogonal by Löwdin's method, and our own script averages over energy, so counts and shares are approximate.", "A shell's centre is the mean energy of the middle 80% of its filled states, over all its element's atoms, and its marks are the means around their 10% and 90% points. Its count includes its share of the bonds, so a formally empty shell has one too.", "Energies are from the Fermi level, and states are counted down to −17 eV. A shell may have gaps between its marks, so its centre is a mean and needn't be a level. Weight in a distant band can pull a mark far out, and the centre too.", "Densities of states are of both spins, and are converged to about 5%, except beside narrow peaks and in dips. Those at the Fermi level are averaged over about 0.1 eV, so beside a steep edge they take in its tail.", "The rest of the states lies in shells that aren't named, such as most elements' outer s, or in no orbital, as between the atoms. Most metals' empty p shells aren't projected on, so their neighbours' counts and shares take in part of that weight.", "The d shell of Sc is wide enough to take in part of the neighbours' states, so its weight in the filled states and at the Fermi level can be too high."], "caution": "The crystal's structure or ground state is in some doubt; see the notes after the results.", "structure": {"cell": {"a": 3.409, "b": 11.19, "c": 11.389}, "sites": [["Sc", "4a", 0, 0, 0], ["Sc", "4c", 0, 0.4351, 0.25], ["Sc", "8f", 0, 0.2602, 0.608], ["C", "8f", 0, 0.366, 0.0623], ["S", "4c", 0, 0.1089, 0.25]], "relaxed_in": "r²SCAN", "starting_structure": "a calculated one from the Alexandria database"}, "values": {"filled_shells": {"Sc 3d": {"electrons_per_atom": 1.8, "centre_eV": -2.63, "lower_mark_eV": null, "upper_mark_eV": -0.4}, "C 2p": {"electrons_per_atom": 3.5, "centre_eV": -2.38, "lower_mark_eV": -3.4, "upper_mark_eV": -1.5}, "S 3p": {"electrons_per_atom": 4.8, "centre_eV": -5.35, "lower_mark_eV": -6.2, "upper_mark_eV": -3.6}}, "states_at_the_fermi_level_per_eV_per_atom": 0.36, "mean_states_per_eV_per_atom_in_ranges_from_the_fermi_level": {"−1.5 to 0 eV": 0.25, "−0.3 to 0 eV": 0.37, "0 to 0.3 eV": 0.43, "0 to 1.5 eV": 0.51}, "shares_at_the_fermi_level_percent": {"Sc 3d": 88, "C 2p": 4, "S 3p": 1, "the rest": 7}, "states_at_the_fermi_level_per_eV_per_atom_of_its_element": {"Sc 3d": 0.55, "C 2p": 0.047, "S 3p": 0.017}}, "ground_state": {"method": "r²SCAN", "program": "our DFT code", "energy_above_hull_meV_per_atom": 52, "magnetic_order": "antiferromagnetic"}, "notes_on_the_results": {"notes": ["Part of Sc 3d lies far down, among the s bands, which pull its lower mark down to −8.0 eV, so that isn't given as a value.", "Within 1.5 eV of the Fermi level the density of states, per eV and atom and averaged over about 0.1 eV, is highest (0.68) at the upper end of that range. Within 1.5 eV of the Fermi level it is lowest (0.029) at −0.55 eV.", "The remaining notes are on the crystal's structure and ground state.", "Only some starts reach its moments, and DFT often gives such a metal moments that the real one lacks, so this one's may not be real."]}, "run_times": {"this_property": ["Our DFT code, r²SCAN single point with density of states (28 atoms, 120 k-points, 684-point k-mesh for the density of states, spin-polarised): 3.5 min on 16 vCPUs (AMD EPYC)."]}}